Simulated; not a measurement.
{"formula": "Ba4CaF10", "space_group": "I4/m", "property": "large polarons", "method": {"name": "r²SCAN, by Fröhlich's model and Feynman's solution of it, from the band masses, the Born charges and the vibrations at Γ", "program": "dft", "known_error": "In our tests on six simple semiconductors and halides, the electrons' coupling lay within 20% of the value that follows from measurements in five (listed by Devreese, arXiv:cond-mat/0004497) and was half of it in CuCl (whose measured phonon we took from memory), and holes, edges of d or f bands and compounds of Pb, Bi or Po weren't tested."}, "notes": ["Masses are in electron masses, at the polar phonons' energy from each band edge, and α is the Fröhlich coupling. The model leaves out short-range forces, which can trap a carrier whatever its α.", "Here k is in the reciprocal vectors of the cell that is given.", "The remaining notes are on the crystal's structure and ground state.", "The gap of a halide in r²SCAN is typically 25 to 35% too narrow, by our tests."], "caution": "Some of these results are doubtful; see the notes after them.", "structure": {"cell": {"a": 9.548, "c": 6.061}, "sites": [["Ba", "8h", 0.2044, 0.3981, 0], ["Ca", "2a", 0, 0, 0], ["F", "4d", 0, 0.5, 0.25], ["F", "16i", 0.0938, 0.1874, 0.2326]], "relaxed_in": "r²SCAN", "starting_structure": "a calculated one from the Alexandria database"}, "values": {"electron_frohlich_coupling": 4.1, "electron_polaron_binding_meV": 193, "electron_polaron_mass_m_e": 1.4, "hole_frohlich_coupling": null, "hole_polaron_binding_meV": null, "hole_polaron_mass_m_e": null, "mean_longitudinal_polar_phonon_meV": 44}, "ground_state": {"method": "r²SCAN", "program": "dft", "energy_above_hull_meV_per_atom": 31, "magnetic_order": "none"}, "notes_on_the_results": {"notes": ["ε∞ is 2.27 and ε₀ is 8.15, and 1/ε∞ − 1/ε₀, as a mean over directions, is 0.318. The longitudinal polar modes that screen most lie at about 45 meV.", "Electrons, at Γ: the conductivity mass is 0.54, and α uses ⟨√m⟩² = 0.54. Summed over the polar modes, α is 4.10, and with a mean phonon of 44 meV the length √(ħ/2mω) is 12.6 Å. The polaron is bound by 193 meV, and its mass is 1.4.", "Holes, at a point near k = (0.03, 0.42, 0): the conductivity mass is 4.0, and α uses ⟨√m⟩² = 6.0. Summed over the polar modes, α is 13.67, and with a mean phonon of 44 meV the length √(ħ/2mω) is 3.8 Å. The polaron is bound by 1010 meV, and its mass is 3400. With the band's anisotropy, the coupling is taken to add to the polaron's mass as α = 15.18 would in a round band. By direction and band, the masses run from about 2.9 to 17 or more, so one mass stands for them only roughly. The polaron's binding and mass are unsure, since so strongly coupled a carrier may well trap itself and hop, which a large polaron's model doesn't describe. None of these numbers for the holes counts as a value, since in r²SCAN another valley at a point near k = (0.27, 0.23, 0.48), or a flat stretch of the band, lies within 0.05 eV of their edge, and the model leaves that out."]}, "run_times": {"this_property": ["r²SCAN DFPT Γ-point phonons, permittivity and Born charges with their ground state (15 atoms, 32 k-points, further k-points of its own for the field's response): 31 s on 16 vCPUs (AMD EPYC).", "r²SCAN single point with band energies, 4 runs (15 atoms, 32 k-points): from 7 s (bands at 15 k-points) to 16 s (bands at 49 k-points) on 4 vCPUs (Intel Xeon), summing to 41 s.", "r²SCAN single point with band energies (15 atoms, 32 k-points, bands at 197 k-points): 14 s on 16 vCPUs (AMD EPYC).", "Together these used 15 vCPU-minutes."]}}